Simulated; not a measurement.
{"formula": "CaMo2O4", "space_group": "Cm", "property": "orbital make-up of the electronic states", "method": {"name": "r²SCAN+U (U = 2.7 eV on Mo), with Löwdin's projections of the states", "program": "our DFT code", "known_error": "In our tests on eleven compounds of Cr to Ni, VASP's U, which acts on other orbitals than our DFT code's, gave the d states 1 to 9 points more of the valence edge, in one made the lowest empty state another band's, and moved the d states' centre up by up to 0.4 eV and the anion's p down by up to 0.6 in the five where those were compared, while another choice of orbitals often changes a share by 10 to 60% of itself."}, "notes": ["Our DFT code projects the states on free atoms' orbitals, made orthogonal by Löwdin's method, and our own script averages over energy, so counts and shares are approximate.", "A shell's centre is the mean energy of the middle 80% of its filled states, over all its element's atoms, and its marks are the means around their 10% and 90% points. Its count includes its share of the bonds, so a formally empty shell has one too.", "What a shell has below the lowest energy that is counted, as in the 2s bands of N, O and F, is left out, so its count can be short.", "Energies are from the valence-band top, and states are counted down to −12 eV. A shell may have gaps between its marks, so its centre is a mean and needn't be a level. Weight in a distant band can pull a mark far out, and the centre too.", "The U lowers the filled states of the shell that it acts on and raises the empty ones, so these figures depend on its size.", "The shares of the highest filled and the lowest empty state are means over any states that are degenerate with them. Those within 0.3 eV can differ, since a flatter band nearby can outweigh that state.", "The rest of the states lies in shells that aren't named, such as most elements' outer s, or in no orbital, as between the atoms. Most metals' empty p shells aren't projected on, so their neighbours' counts and shares take in part of that weight.", "The empty d shell of Ca is projected on for the shares, and not for the counts.", "The d shell of Ca is wide enough to take in part of the neighbours' states, so its weight in the filled states can be too high.", "The remaining notes are on the crystal's structure and ground state.", "The gap in r²SCAN+U may be too narrow, but a U on Mo or W can also open a gap in a crystal that is really a metal.", "r²SCAN+U can choose the wrong magnetic order, or give one to a crystal that really has none."], "caution": "The crystal's structure or ground state is in some doubt; see the notes after the results.", "structure": {"cell": {"a": 10.279, "b": 6.801, "c": 15.698, "beta": 77.04}, "sites": [["Ca", "2a", 0, 0, 0], ["Ca", "2a", 0.0331, 0, 0.6237], ["Ca", "2a", 0.0341, 0, 0.3769], ["Ca", "2a", 0.3461, 0, 0.7173], ["Ca", "2a", 0.6826, 0, 0.0438], ["Ca", "2a", 0.6966, 0, 0.2903], ["Mo", "2a", 0.1993, 0, 0.1689], ["Mo", "2a", 0.3673, 0, 0.3341], ["Mo", "2a", 0.2981, 0, 0.9822], ["Mo", "2a", 0.5326, 0, 0.5002], ["Mo", "2a", 0.6945, 0, 0.6657], ["Mo", "2a", 0.8466, 0, 0.8365], ["Mo", "4b", 0.093, 0.2555, 0.8354], ["Mo", "4b", 0.2846, 0.25, 0.5], ["Mo", "4b", 0.4463, 0.2534, 0.1686], ["O", "2a", -0.003, 0, 0.2399], ["O", "2a", 0.1812, 0, 0.888], ["O", "2a", 0.2042, 0, 0.4454], ["O", "2a", 0.4016, 0, 0.0911], ["O", "2a", 0.3291, 0, 0.574], ["O", "2a", 0.5285, 0, 0.2193], ["O", "2a", 0.5279, 0, 0.7724], ["O", "2a", 0.7369, 0, 0.4278], ["O", "2a", 0.6464, 0, 0.9058], ["O", "2a", 0.8643, 0, 0.555], ["O", "2a", 0.8489, 0, 0.1258], ["O", "2a", 1.0505, 0, 0.7633], ["O", "4b", 0.1386, 0.187, 0.0754], ["O", "4b", 0.1005, 0.3081, 0.5894], ["O", "4b", 0.2811, 0.3088, 0.7471], ["O", "4b", 0.2663, 0.1894, 0.2601], ["O", "4b", 0.4686, 0.19, 0.4072], ["O", "4b", 0.3985, 0.2701, 0.9252]], "relaxed_in": "r²SCAN+U (U = 2.7 eV on Mo)", "starting_structure": "a calculated one from the Materials Project"}, "values": {"filled_shells": {"Mo 4d": {"electrons_per_atom": 4.1, "centre_eV": -3.19, "lower_mark_eV": -6.1, "upper_mark_eV": -0.6}, "O 2p": {"electrons_per_atom": 5.1, "centre_eV": -4.08, "lower_mark_eV": -5.8, "upper_mark_eV": -1.9}}, "shares_within_0.3_eV_of_the_valence_band_top_percent": {"Mo 4d": 55, "O 2p": 41, "Ca 3d": 1, "the rest": 3}, "shares_within_0.3_eV_of_the_conduction_band_bottom_percent": {"Mo 4d": 75, "O 2p": 11, "Ca 3d": 3, "the rest": 11}, "shares_of_the_highest_filled_state_percent": {"Mo 4d": 54, "O 2p": 41, "Ca 3d": 1, "the rest": 5}, "shares_of_the_lowest_empty_state_percent": {"Mo 4d": 76, "O 2p": 9, "Ca 3d": 4, "the rest": 11}, "other_spins_edge_below_the_valence_band_top_eV": 0.19, "other_spins_edge_above_the_conduction_band_bottom_eV": 0.33, "top_and_bottom_have_opposite_spins": false}, "ground_state": {"method": "r²SCAN+U", "program": "our DFT code", "energy_above_hull_meV_per_atom": 66, "magnetic_order": "ferrimagnetic"}, "notes_on_the_results": {"notes": ["The remaining notes are on the crystal's structure and ground state.", "The crystal's relaxation moved far from the starting structure.", "The crystal lies 66 meV per atom above another structure of this formula, one from the Materials Project in space group Pnma.", "A U works against bonds between atoms of Mo or W, and favours moments in their place. In this crystal, atoms of Mo or W have moments, and their polyhedra share edges or faces. Not all such neighbours really bond. But if these do, their moments, their couplings and the gap may be false, and a form with shorter bonds may be more stable. An oxide may also seem much more stable than it is: of 36 with such moments, the U lowered the energy above the hull in 28, and by over 100 meV per atom in 11."]}, "run_times": {"this_property": ["Our DFT code, r²SCAN+U single point with density of states, 2 runs (42 atoms, 75 k-points, 400-point k-mesh for the density of states, spin-polarised): 11 to 13 min each on 16 vCPUs (AMD EPYC).", "Of these, the runs added for the analysis of the shells (methods run: r²SCAN+U) used 3.4 vCPU-hours.", "Of these, the runs added for the analysis of the band edges (methods run: r²SCAN+U) used 3.0 vCPU-hours.", "A calculation may also rest on runs that weren't added for it."]}}